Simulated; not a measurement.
{"formula": "CH2CoO3", "space_group": "R-3", "property": "electronic permittivity and Born charges", "method": {"name": "HSE06 perturbation theory, with the ions held, on the structure from r²SCAN+U+rVV10 (U = 2.3 eV on Co), in its magnetic order and averaged over that order's domains", "program": "dft", "known_error": "In our tests of HSE06 on 15 magnetic insulators, beside four in which it gave no value or didn't finish, the electronic permittivity was typically 6% from the measured one, and no crystal's mean error was much over 10%, except in two compounds of Eu, whose values were 20 and 51% too high, but no tested crystal was molecular or hydrogen-bonded."}, "notes": ["The indices and the reflectance, at normal incidence, hold well below the gap and above the vibrations, and the polarisability is by Clausius and Mossotti's relation. A single permittivity is a mean over directions, and the single index and the reflectance follow from the mean electronic permittivity. The principal indices are listed lowest first, and the birefringence is their spread.", "Tensors have x along a and y in the plane of a and b, and a Born tensor is that of the atom at its site's listed position, with a row for each direction of the field. An element's sites are numbered in the structure's order.", "The structure's stability wasn't tested in HSE06.", "The remaining notes are on the crystal's structure and ground state.", "In our tests on oxides, the gap in r²SCAN with a U missed measured ones by 0.5 eV on average, and was about as often too wide as too narrow.", "r²SCAN+U+rVV10 can choose the wrong magnetic order, or give one to a crystal that really has none."], "caution": "The crystal's structure or ground state is in some doubt; see the notes after the results.", "structure": {"cell": {"a": 11.57, "c": 11.535}, "sites": [["Co", "18f", 0.0579, 0.2121, 0.4127], ["H", "18f", 0.0763, 0.8775, 0.8359], ["H", "18f", 0.0643, 0.2518, 0.6401], ["C", "18f", 0.0045, 0.2276, 0.1589], ["O", "18f", 0.0007, 0.298, 0.0787], ["O", "18f", 0.0484, 0.1761, 0.5924], ["O", "18f", 0.0673, 0.4946, 0.903]], "relaxed_in": "r²SCAN+U+rVV10 (U = 2.3 eV on Co)", "starting_structure": "a measured one from the Crystallography Open Database"}, "values": {"electronic_permittivity": 2.53, "refractive_index": 1.59, "principal_refractive_indices": [1.578, 1.578, 1.615], "birefringence": 0.037, "reflectance_below_the_gap": 0.052, "electronic_polarisability_Å3_per_formula_unit": 5.99, "electronic_permittivity_tensor": [[2.49, 0, 0], [0, 2.49, 0], [0, 0, 2.61]], "born_charges_e": [{"site": "Co", "mean": 2.1, "tensor": [[2.3, 0.1, 0.09], [0.12, 1.99, -0.18], [-0.11, -0.01, 2.0]]}, {"site": "H1", "mean": 0.0, "tensor": [[0.08, -0.08, -0.05], [-0.07, -0.17, 0], [-0.04, 0.01, 0.1]]}, {"site": "H2", "mean": 0.47, "tensor": [[0.4, -0.15, -0.13], [-0.13, 0.47, 0.2], [-0.2, 0.26, 0.55]]}, {"site": "C", "mean": 1.63, "tensor": [[1.34, 0.07, 1.36], [-0.04, 1.22, -0.51], [1.45, -0.34, 2.32]]}, {"site": "O1", "mean": -1.38, "tensor": [[-1.04, 0.32, -0.74], [0.08, -1.4, 0.41], [-0.68, 0.84, -1.7]]}, {"site": "O2", "mean": -1.35, "tensor": [[-1.71, -0.12, 0.02], [-0.17, -1.1, -0.04], [0.08, -0.04, -1.26]]}, {"site": "O3", "mean": -1.47, "tensor": [[-1.4, 0.14, 0.22], [0.48, -1.01, -0.81], [0.69, -0.6, -2.0]]}]}, "ground_state": {"method": "r²SCAN+U+rVV10", "program": "dft", "energy_above_hull_meV_per_atom": 87, "magnetic_order": "ferrimagnetic", "kind_of_order_is_decided_in_this_method": false}, "notes_on_the_results": {"notes": ["The remaining notes are on the crystal's structure and ground state.", "The lowest calculated mixture of competing phases rests on the fitted energy of Co, with which that metal's compounds are usually off by 0.1 eV for each of its atoms, and seldom by over 0.3. Alloys and other metal-rich compounds of Co are left out in r²SCAN+U+rVV10, and one of them might lower the mixture.", "The magnetic order is undecided, since the lowest states are too close to rank with confidence."]}, "run_times": {"this_property": ["HSE06 single point (42 atoms, 2×2×2 k-mesh, spin-polarised): 55 s on 16 vCPUs (AMD EPYC).", "HSE06 DFPT permittivity and Born charges with their ground state (42 atoms, 2×2×2 k-mesh, further k-points of its own for the field's response, spin-polarised): 6.1 min on 32 vCPUs (Intel Xeon).", "Together these used 3.5 vCPU-hours."]}}